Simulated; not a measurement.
{"formula": "C6H14S2Te", "space_group": "P-1", "property": "refractive index and optical absorption", "method": {"name": "r²SCAN+rVV10 by independent particles, moved to HSE06's gap, without excitons, local fields, phonons or spin–orbit coupling", "program": "dft", "known_error": "In our tests on three crystals of molecules or rare-gas atoms the refractive index was 6 to 9% too high, partly because their relaxed cells are denser than the measured ones."}, "notes": ["Local fields, which are strong in a molecule or a molecular ion, would lower the index most along its bonds, and can halve the birefringence. If p, d or f levels of Te form a band edge, spin–orbit coupling mixes them, which can brighten a weak or forbidden transition, though not one that parity forbids, and can shrink the spread between polarisations.", "The onsets rest on HSE06's gap, which is too narrow in such crystals, and leave out excitons, which lower a real edge and so take back much of that error, or reverse it. In our two tests, that gap lay 0.3 and 0.4 eV above the measured edge of absorption.", "Coordinates of k are in the reciprocal axes of the conventional cell.", "The remaining notes are on the crystal's structure and ground state.", "In a crystal of molecules, the gap in r²SCAN+rVV10 was typically 35 to 45% narrower than by G₀W₀ in our tests."], "values": {"refractive_index_at_long_wavelengths": 1.91, "electronic_permittivity": 3.66, "refractive_index_at_589_nm": 1.99, "refractive_index_at_589_nm_by_polarisation": {"nearly perpendicular to the bc plane": 1.78, "at 5° from c": 1.99, "at 6° from b": 2.17}, "birefringence_at_long_wavelengths": 0.306, "birefringence_at_589_nm": 0.389, "abbe_number": 16, "onset_of_direct_absorption_at_1_per_μm_eV": 3.83, "onset_above_band_gap_eV": 0.15, "onset_of_direct_absorption_at_10_per_μm_eV": 4.3, "direct_absorption_at_589_nm_per_μm": 0, "efficiency_of_an_ideal_solar_cell_0.5_μm_thick_by_direct_absorption_percent": 0.2}, "structure": {"cell": {"a": 8.387, "b": 8.541, "c": 8.639, "alpha": 85.19, "beta": 65.39, "gamma": 60.73}, "sites": [["C", "2i", 0.0663, 0.2156, 0.0233], ["C", "2i", 0.1516, 0.7537, 0.4972], ["C", "2i", 0.1976, 0.0477, 0.732], ["C", "2i", 0.2087, 0.1762, 0.8339], ["C", "2i", 0.2467, 0.5821, 0.3764], ["C", "2i", 0.2547, 0.4229, 0.4729], ["H", "2i", -0.0081, 0.7976, 0.5796], ["H", "2i", 0.0891, 0.7212, 0.9625], ["H", "2i", 0.0414, 0.1042, 0.75], ["H", "2i", 0.0742, 0.3088, 0.0953], ["H", "2i", 0.1001, 0.091, 0.0805], ["H", "2i", 0.1025, 0.4622, 0.5724], ["H", "2i", 0.1592, 0.8638, 0.4268], ["H", "2i", 0.1654, 0.6043, 0.2978], ["H", "2i", 0.1747, 0.3032, 0.7806], ["H", "2i", 0.2429, 0.9164, 0.7783], ["H", "2i", 0.2287, 0.729, 0.5796], ["H", "2i", 0.2948, 0.0246, 0.5943], ["H", "2i", 0.3082, 0.3027, 0.3881], ["H", "2i", 0.3539, 0.3875, 0.5367], ["Te", "2i", 0.4991, 0.7405, 0.0399], ["S", "2i", 0.4791, 0.0671, 0.7889], ["S", "2i", 0.4883, 0.4915, 0.7768]], "relaxed_in": "r²SCAN+rVV10", "starting_structure": "a measured one from the Crystallography Open Database"}, "ground_state": {"method": "r²SCAN+rVV10", "program": "dft", "energy_above_hull_meV_per_atom": 37, "magnetic_order": "none"}, "notes_on_the_results": {"notes": ["Every transition is moved up by 0.73 eV, which makes the least direct gap 3.78 eV, as in HSE06. The band gap in HSE06 is 3.68 eV, and without phonons nothing is absorbed between the two.", "The transition across r²SCAN+rVV10's least direct gap, at the zone-boundary point k = (0, 0, 0.5), is weak: its Kane energy 2|p|²/m is 0.16 eV, as a mean over polarisations. That is summed over the 2 transitions within about 0.03 eV of the lowest. The first transition at that point whose mean Kane energy is 1 eV or more lies 0.59 eV higher.", "Some polarisation reaches 1 per μm at 3.81 eV, and at 4.30 eV all of them do, a spread of 0.49 eV. The first polarisation lies at 20° from b and the last nearly perpendicular to the bc plane, 78° apart.", "Up to 11 eV, the mean ε₂, smoothed by 0.1 eV, has peaks of 7.5 at 4.5 eV, 3.1 at 7.8 eV and 3.2 at 8.9 eV.", "The remaining notes are on the crystal's structure and ground state.", "Its volume ends 6% smaller than in the measured structure from which it began. The calculation leaves out thermal and zero-point expansion."]}, "run_times": {"this_property": ["HSE06 single point with band energies (46 atoms, 3×3×3 k-mesh, bands at 7 k-points): 23 s on 32 vCPUs (AMD EPYC).", "r²SCAN+rVV10 single point with independent-particle optics (46 atoms, 48 k-points, 181 bands, k·p interpolation between the k-points): 2.1 min on 16 vCPUs (Intel Xeon).", "r²SCAN+rVV10 single point with independent-particle optics (46 atoms, 48 k-points, 1 k-point for the optics, 66 empty bands): 22 s on 16 vCPUs (AMD EPYC).", "Together these used 52 vCPU-minutes."]}}